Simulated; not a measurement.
{"formula": "Rb3Ce3PuS8", "space_group": "R-3m", "property": "electric field gradients and quadrupole couplings", "method": {"name": "r²SCAN+rVV10", "program": "dft", "known_error": "In our tests on 74 crystals, none a known magnet or with a U, 83 quadrupole couplings lay typically 10% from the measured ones, but small ones can be far off, and in four salts with nearly degenerate d orbitals Fe's Mössbauer splittings were mostly 1.6 to 3 times too large."}, "notes": ["The gradients are for atoms at rest. Vzz is the tensor's principal value of largest size. A coupling is the size of eQVzz/h, for the isotope's tabulated quadrupole moment Q (Stone, IAEA, INDC(NDS)-0833, 2021). A site's number counts its element's sites in the structure's order.", "Spin–orbit coupling is left out, which can move the gradients at and beside Ce and Pu. In our tests it moved some heavy elements' by next to nothing, and Bi's in Bi₂Se₃ by over half.", "The remaining notes are on the crystal's structure and ground state.", "r²SCAN leaves the 4f electron of trivalent Ce at the Fermi level, which can make an insulator a metal. A partly filled 4f shell has several states in r²SCAN, and a calculation can end in one that is up to 0.1 eV per atom above the lowest.", "A partly filled 5f shell has several states in r²SCAN, and a calculation can end in one that is up to 0.1 eV per atom above the lowest, with another gap and another ranking of the magnetic orders.", "r²SCAN+rVV10 can give a metal moments that are too large, or that the real one lacks, and can choose the wrong order."], "caution": "Some of these results are doubtful; see the notes after them.", "structure": {"cell": {"a": 8.329, "c": 22.984}, "sites": [["Rb", "9d", 0.5, 0, 0.5], ["Ce", "9e", 0.5, 0, 0], ["Pu", "3a", 0, 0, 0], ["S", "6c", 0, 0, 0.2676], ["S", "18h", 0.1638, 0.8362, 0.0632]], "relaxed_in": "r²SCAN+rVV10", "starting_structure": "a calculated one from the Alexandria database"}, "values": {"sites": {"Rb": {"Vzz_1e21_V_per_m2": -5.07, "asymmetry": 0.44, "Vzz_axis": "along c", "isotope": "87Rb", "quadrupole_coupling_size_MHz": 16.4, "highest_NQR_line_MHz": 8.43}, "Ce": {"Vzz_1e21_V_per_m2": null}, "Pu": {"Vzz_1e21_V_per_m2": null}, "S1": {"Vzz_1e21_V_per_m2": 0.52, "asymmetry": 0.02, "isotope": "33S", "quadrupole_coupling_size_MHz": 0.87, "highest_NQR_line_MHz": 0.435}, "S2": {"Vzz_1e21_V_per_m2": -0.6, "asymmetry": 0.72, "isotope": "33S", "quadrupole_coupling_size_MHz": 1.0, "highest_NQR_line_MHz": 0.542}}}, "ground_state": {"method": "r²SCAN+rVV10", "program": "dft", "energy_above_hull_meV_per_atom": 13, "magnetic_order": "ferromagnetic", "kind_of_order_is_decided_in_this_method": false}, "notes_on_the_results": {"notes": ["In 10²¹ V/m², Vzz comes out as +6.87 (asymmetry 0.40) at Ce and −16.5 (asymmetry 0.97) at Pu. That isn't given as a value, since the f shell may be partly filled, and this calculation can't be relied on for which of its orbitals are filled.", "At S1 and S2, a coarser mesh of k-points may change the gradient by up to a quarter, or by 0.04 × 10²¹ V/m² where it is small.", "The gradients are those of the magnetic state, whose order, uneven filling of the orbitals or slight distortion can give a site a gradient or an asymmetry that the structure's symmetry forbids. Where it makes a site's atoms differ, the largest is given. Vzz runs from +6.35 to +6.87 at Ce and from −0.60 to −0.42 at S2. An NQR line leaves out the hyperfine field of that order, which would split it.", "Where the asymmetry is near 1, Vzz's sign and axis say little.", "The remaining notes are on the crystal's structure and ground state.", "The ground state's moments on plutonium are the spins alone, without the orbital moments that spin–orbit coupling brings. The real moments on plutonium, and their order, may be quite different, or they may vanish.", "The magnetic order is undecided, since the lowest states are too close to rank with confidence.", "The ground state's Fermi level lies less than 0.1 eV below a gap of about 0.5 eV, with 1 hole between them for every 15 atoms. r²SCAN puts the filled 5f levels of plutonium too high and the empty ones too low, which can close a gap, and then makes its magnetic order unreliable.", "A further run with spin–orbit coupling ended with markedly other moments than the ground state's, which may or may not be the coupling's doing."]}, "run_times": {"this_property": ["r²SCAN+rVV10 single point with electric field gradients (15 atoms, 432 k-points, spin-polarised): 7.1 min on 32 vCPUs (AMD EPYC).", "r²SCAN+rVV10 single point with electric field gradients (15 atoms, 192 k-points, spin-polarised): 15 min on 16 vCPUs (Intel Xeon).", "Together these used 7.9 vCPU-hours."]}}